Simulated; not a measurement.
{"formula": "Zr2Se", "space_group": "C2/m", "property": "orbital make-up of the electronic states", "method": {"name": "r²SCAN, with Löwdin's projections of the states", "program": "our DFT code", "known_error": "In our tests on 61 crystals, our DFT code and VASP agreed within 0.05 eV on a centre and 1 point on a share nine times in ten, but another choice of orbitals often changes a share by 10 to 60% of itself, and typically moves a centre by 0.1 eV, or by 0.3 for an early metal's d and 0.7 for a metal's p."}, "notes": ["Our DFT code projects the states on free atoms' orbitals, made orthogonal by Löwdin's method, and our own script averages over energy, so counts and shares are approximate.", "A shell's centre is the mean energy of the middle 80% of its filled states, over all its element's atoms, and its marks are the means around their 10% and 90% points. Its count includes its share of the bonds, so a formally empty shell has one too.", "Energies are from the Fermi level, and states are counted down to −17 eV. A shell may have gaps between its marks, so its centre is a mean and needn't be a level. Weight in a distant band can pull a mark far out, and the centre too.", "Densities of states are of both spins, and are converged to about 5%, except beside narrow peaks and in dips. Those at the Fermi level are averaged over about 0.1 eV, so beside a steep edge they take in its tail.", "The rest of the states lies in shells that aren't named, such as most elements' outer s, or in no orbital, as between the atoms. Most metals' empty p shells aren't projected on, so their neighbours' counts and shares take in part of that weight.", "These states are calculated without spin–orbit coupling, which would split Se 4p."], "values": {"filled_shells": {"Zr 4d": {"electrons_per_atom": 3.1, "centre_eV": -1.72, "lower_mark_eV": -5.2, "upper_mark_eV": -0.3}, "Se 4p": {"electrons_per_atom": 4.5, "centre_eV": -4.49, "lower_mark_eV": -5.7, "upper_mark_eV": -2.6}}, "states_at_the_fermi_level_per_eV_per_atom": 0.78, "mean_states_per_eV_per_atom_in_ranges_from_the_fermi_level": {"−1.5 to 0 eV": 0.9, "−0.3 to 0 eV": 0.85, "0 to 0.3 eV": 0.72, "0 to 1.5 eV": 0.66}, "shares_at_the_fermi_level_percent": {"Zr 4d": 89, "Se 4p": 4, "the rest": 7}, "states_at_the_fermi_level_per_eV_per_atom_of_its_element": {"Zr 4d": 1.03, "Se 4p": 0.095}}, "structure": {"cell": {"a": 15.206, "b": 3.644, "c": 9.901, "beta": 90.45}, "sites": [["Zr", "4i", 0.0857, 0, 0.0813], ["Zr", "4i", 0.2174, 0, 0.3754], ["Zr", "4i", 0.2525, 0, 0.8778], ["Zr", "4i", 0.4106, 0, 0.1779], ["Se", "4i", 0.1453, 0, 0.6305], ["Se", "4i", 0.4123, 0, 0.7094]], "relaxed_in": "r²SCAN", "starting_structure": "a calculated one from the Alexandria database"}, "ground_state": {"method": "r²SCAN", "program": "our DFT code", "energy_above_hull_meV_per_atom": 95, "magnetic_order": "none"}, "notes_on_the_results": {"notes": ["Within 1.5 eV of the Fermi level the density of states, per eV and atom and averaged over about 0.1 eV, is highest (1.28) at the lower end of that range. Within 1.5 eV of the Fermi level it is lowest (0.53) at +1.35 eV.", "The remaining notes are on the crystal's structure and ground state.", "The crystal lies 95 meV per atom above another structure of this formula, a measured one (COD 2107069) in space group Pnnm."]}, "run_times": {"this_property": ["Our DFT code, r²SCAN single point with density of states (12 atoms, 400 k-points, 2,527-point k-mesh for the density of states): 75 s on 16 vCPUs (AMD EPYC)."]}}